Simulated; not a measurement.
{"formula": "Cu2InBS4", "space_group": "I-4", "property": "refractive index and optical absorption", "method": {"name": "r²SCAN by independent particles, moved to HSE06's gap, without excitons, local fields, phonons or spin–orbit coupling", "program": "dft", "known_error": "In our tests on 54 crystals with direct gaps over 1.2 eV, it missed the refractive index measured below the gap by 3% on average, while Abbe numbers were about a quarter too high, and absorption near the edge was often only half the measured."}, "notes": ["The onsets share the error of HSE06's gap. In our tests on 80 compounds of Cu or Ag, HSE06 missed the measured gap by 0.35 eV on average, and was usually too narrow.", "The remaining notes are on the crystal's structure and ground state.", "r²SCAN puts Cu's and Ag's filled d levels too high, so such a compound's gap is typically 0.6 to 1.1 eV too narrow, and can close."], "structure": {"cell": {"a": 5.22, "c": 10.254}, "sites": [["Cu", "2a", 0, 0, 0], ["Cu", "2c", 0, 0.5, 0.25], ["In", "2b", 0, 0, 0.5], ["B", "2d", 0, 0.5, 0.75], ["S", "8g", 0.2026, 0.2654, 0.8565]], "relaxed_in": "r²SCAN", "starting_structure": "a calculated one, made by putting other elements into a structure from the Materials Project or the Crystallography Open Database and relaxing it with the learned potential PET-OMat"}, "values": {"refractive_index_at_long_wavelengths": 2.64, "electronic_permittivity": 6.96, "refractive_index_at_589_nm": 2.86, "refractive_index_at_589_nm_by_polarisation": {"across c": 2.85, "along c": 2.88}, "birefringence_at_long_wavelengths": 0.015, "birefringence_at_589_nm": 0.026, "abbe_number": null, "onset_of_direct_absorption_at_1_per_μm_eV": 2.47, "onset_above_band_gap_eV": 0.02, "onset_of_direct_absorption_at_10_per_μm_eV": 3.13, "direct_absorption_at_589_nm_per_μm": 0, "efficiency_of_an_ideal_solar_cell_0.5_μm_thick_by_direct_absorption_percent": 12.7}, "ground_state": {"method": "r²SCAN", "program": "dft", "energy_above_hull_meV_per_atom": 27, "magnetic_order": "none"}, "notes_on_the_results": {"notes": ["Every transition is moved up by 0.86 eV, which makes the least direct gap 2.44 eV, as in HSE06. That is also its band gap.", "The transition across r²SCAN's least direct gap, at Γ, is allowed: its Kane energy 2|p|²/m is 4.2 eV, as a mean over polarisations (4.4 across c and 3.6 along c). That is summed over the 3 transitions within about 0.03 eV of the lowest.", "Up to 9 eV, the mean ε₂, smoothed, has peaks of 6.4 at 3.4 eV, 7.8 at 4.9 eV and 12 at 6.5 eV.", "The mean index rises by 0.2651 from 656 to 486 nm, for an Abbe number of 7.0, which doesn't count, since the crystal absorbs at or near those wavelengths.", "Sunlight (AM1.5G) offers 6.9 mA/cm² above the band gap of 2.44 eV, of which a film 500 nm thick on a mirror, with no reflection at its front, absorbs 6.4. With only the radiative loss of a perfect absorber with that gap, a film's efficiency would be 12.7%."]}, "run_times": {"this_property": ["HSE06 single point with band energies (8 atoms, 75 k-points, bands at 4 k-points): 2.3 min on 16 vCPUs (AMD EPYC).", "r²SCAN single point with independent-particle optics, 2 runs (8 atoms, 128 k-points): 15 s (1 k-point for the optics, 13 empty bands) and 2.2 min (29 empty bands) on 4 vCPUs.", "Together these used 46 vCPU-minutes."]}}